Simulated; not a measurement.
{"formula": "NdCu4Ag", "space_group": "F-43m", "property": "plasma frequency and Fermi velocity", "method": {"name": "r²SCAN", "program": "Our DFT code and BoltzTraP2 26.3.1", "known_error": "In our tests on 28 metals, its plasma frequencies missed the measured ones by 13% in the median and were mostly too high, most of all in the magnets Fe and FeSn, at 1.7 and 2.6 times the measured."}, "notes": ["BoltzTraP2 interpolated the bands from 511 irreducible k-points. The sums over the Fermi surface are at 300 K, without spin–orbit coupling. The plasma frequency is Drude's, unscreened. All electrons are taken to have one mean free path λ, which isn't calculated. Correlations that make electrons heavier are left out.", "The remaining notes are on the crystal's structure and ground state.", "Nd is calculated as trivalent, with its 4f electrons held in the core, so their moment and levels are left out. Its PAW file is pslibrary's, regenerated with an added f projector that was set by agreement with VASP."], "values": {"plasma_frequency_eV": 3.22, "rms_fermi_velocity_1e5_m_per_s": 3.97, "resistivity_times_mean_free_path_1e-16_ohm_m2": 21.4}, "structure": {"cell": {"a": 7.184}, "sites": [["Nd", "4a", 0, 0, 0], ["Cu", "16e", 0.6231, 0.6231, 0.6231], ["Ag", "4c", 0.25, 0.25, 0.25]], "relaxed_in": "r²SCAN", "starting_structure": "a calculated one from the Materials Project"}, "ground_state": {"method": "r²SCAN", "program": "our DFT code", "energy_above_hull_meV_per_atom": 0, "magnetic_order_without_4f_moments": "none"}, "notes_on_the_results": {"notes": ["On their own k-mesh, these sums have 0.39 states per eV and atom at the Fermi level."]}, "run_times": {"this_property": ["Our DFT code, r²SCAN single point with band energies, 6 runs (6 atoms, 8×8×8 k-mesh): from 11 s (bands at 35 k-points) to 70 s (bands at 320 k-points) on 4 vCPUs, summing to 3.0 min.", "Our DFT code, r²SCAN single point with band energies (6 atoms, 8×8×8 k-mesh, bands at 511 k-points): 9 s on 16 vCPUs (AMD EPYC).", "BoltzTraP2, band interpolation and Boltzmann transport, 4 runs (6 atoms, 3 bands): from 7 s (35 irreducible k-points) to 9 s (511 irreducible k-points) on 4 vCPUs (Intel Xeon), summing to 32 s.", "Together these used 16 vCPU-minutes."]}}